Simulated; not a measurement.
{"material": "amorphous Zr₉₂La₈ oxynitride with 12% N", "nominal_atomic_percent": {"La": 2.81, "N": 7.79, "O": 57.11, "Zr": 32.29}, "how_its_cells_were_made": "The learned potential PET-MAD-S 1.6 cooled 6 melts of about 99 atoms (starting temperature 3700 to 4200 K) at 82 to 93 K/ps, with its pressure corrected to DFT's, to 45% of their starting temperature, and then to 300 K in a few ps. VASP, in r²SCAN+rVV10 without spin, then relaxed each glass's atoms and volume at 0 K. Springs kept the hot anions from pairing. So fast a quench leaves more disorder than a real glass has, and the composition may really crystallise or unmix.", "cell": "Number 3 of 6. One cell's values scatter about the glass's.", "atoms_in_the_cell": {"La": 4, "N": 8, "O": 58, "Zr": 32}, "structure": {"method": "A learned potential's quench, last relaxed in r²SCAN+rVV10 by our DFT code.", "cubic_cell_side_angstrom": 11.037, "positions_angstrom": {"La": [[1.01, 4.35, 7.57], [10.95, 3.04, 0.7], [6.99, 3.47, 3.43], [10.09, 6.22, 2.3]], "N": [[1.87, 1.8, 0.8], [2.94, 8.89, 0.08], [1.61, 6.95, 1.74], [1.41, 3.1, 5.46], [10.56, 0.32, 1.62], [8.06, 0.98, 7.27], [8.06, 1.19, 10.18], [9.01, 10.08, 3.89]], "O": [[7.87, 1.43, 4.72], [10.58, 3.8, 9.31], [4.08, 8.96, 3.76], [5.53, 0.97, 8.16], [7.74, 6.33, 8.55], [4.21, 5.71, 7.94], [2.49, 0.27, 9.64], [5.78, 10.28, 10.3], [9.25, 7.29, 6.27], [6.5, 8.36, 4.7], [2.32, 0.7, 7.23], [1.82, 9.9, 2.42], [6.28, 5.7, 3.67], [1.25, 6.55, 6.64], [4.14, 0.43, 1.79], [8.01, 10.4, 1.33], [5.81, 8.48, 1.37], [5.16, 1.88, 10.9], [3.59, 3.4, 2.9], [0.63, 4.44, 3.0], [7.2, 1.88, 1.67], [10.01, 3.51, 6.65], [5.25, 10.75, 5.78], [2.86, 1.1, 4.35], [3.35, 5.25, 4.63], [0.55, 10.05, 5.07], [6.14, 4.32, 1.24], [10.86, 5.67, 0.18], [10.41, 8.46, 1.29], [9.42, 2.9, 2.82], [0.41, 9.68, 10.27], [6.7, 3.7, 6.31], [4.17, 6.54, 2.48], [10.01, 9.53, 7.22], [8.76, 3.9, 0.34], [3.85, 7.78, 5.99], [5.54, 4.08, 9.49], [8.48, 9.45, 9.69], [6.22, 6.45, 6.22], [8.98, 5.02, 4.37], [4.22, 2.64, 6.75], [10.91, 7.72, 4.06], [5.03, 6.53, 10.75], [8.01, 6.36, 0.37], [5.28, 2.04, 4.4], [2.95, 4.45, 0.65], [7.17, 9.22, 7.5], [2.78, 3.36, 9.08], [7.96, 3.78, 8.89], [10.63, 0.99, 9.66], [6.26, 10.83, 3.05], [10.45, 1.37, 4.54], [10.8, 0.96, 7.1], [4.49, 8.58, 8.36], [1.54, 8.96, 7.6], [8.05, 7.24, 2.94], [10.27, 7.15, 9.26], [2.18, 6.48, 9.5]], "Zr": [[5.51, 8.93, 6.5], [0.13, 8.19, 6.02], [9.41, 2.27, 8.37], [4.78, 8.54, 10.39], [6.33, 6.32, 1.39], [7.02, 3.06, 10.74], [8.8, 8.08, 8.22], [6.33, 4.99, 7.8], [9.15, 5.38, 9.96], [7.16, 10.95, 8.85], [7.39, 9.15, 2.92], [3.64, 1.62, 8.51], [0.8, 7.52, 10.84], [3.44, 3.14, 4.93], [6.23, 1.72, 6.25], [2.84, 7.38, 7.7], [9.58, 10.65, 10.93], [10.46, 3.47, 4.59], [3.12, 8.31, 2.02], [7.85, 6.59, 4.95], [10.92, 9.5, 3.01], [2.49, 5.21, 2.51], [3.77, 5.05, 9.86], [3.65, 2.46, 1.15], [4.42, 10.97, 3.86], [0.87, 10.73, 8.44], [4.69, 6.74, 4.46], [1.25, 0.99, 5.5], [8.87, 0.91, 2.77], [6.09, 0.29, 0.98], [1.74, 10.87, 0.57], [9.27, 0.14, 5.81]]}}, "density": {"method": "The volume that VASP's r²SCAN+rVV10 gave after the learned potential's quench.", "known_error": "It was 4% from the measured density (root mean square) in 45 oxide glasses and dense films.", "g_per_cm3": 5.58}, "thermal_conductivity": {"method": "Calculated by the harmonic theory of Allen and Feldman, in r²SCAN+rVV10 without spin, by our plane-wave PAW DFT code. That relaxed the cell's atoms again at its volume, to 0.003 eV/Å, and found its force constants by perturbation theory, at 500 eV and Γ. They were interpolated to 4×4×4 wavevectors, with the long-ranged forces of the Born charges. A mode's diffusivity sums its couplings to the others by the heat flux, and we gave that sum's delta function a Gaussian's standard deviation of 1.1 meV, which is four spacings of the lower half of the modes. The modes have Bose–Einstein statistics, and the structure is frozen at every temperature. Anharmonicity, the long free paths of sound waves, any electrons' heat and a film's interfaces are left out.", "known_error": "It usually reads low, and it failed its check on films. For about 55 bulk oxide glasses at room temperature, it gave a median 0.8 of the measured value, and 0.65 to 1.1 for eight in ten. About a quarter of those were measured as diffusivities, which we multiplied by our own heat capacities. For 19 oxide and nitride films the median was 0.8 too, but that range was 0.5 to 1.6, and it predicted the changes between one laboratory's films no better than assuming none. In–Zn and In–Ga–Zn oxides read 0.45 to 0.75, and no oxide of Hf or Zr could be checked. Other temperatures are nearly unchecked, and the cold values can be much lower still, as Si₃N₄'s was at 100 K.", "at_300_k_w_per_m_k": 0.979, "along_x_y_and_z_at_300_k_w_per_m_k": [0.933, 1.0, 1.0], "by_temperature_w_per_m_k": {"100 K": 0.49, "150 K": 0.686, "200 K": 0.822, "250 K": 0.915, "300 K": 0.979, "400 K": 1.06, "500 K": 1.1, "600 K": 1.12}}, "dielectric_response": {"method": "Perturbation theory in r²SCAN+rVV10 by our DFT code, on a shifted 2×2×2 mesh, with the ions' part from the harmonic modes at Γ. One soft mode can dominate that part in a cell.", "known_error": "These weren't themselves checked against measurements. In 356 oxide cells both constants were a median 2% above those of a method in VASP, whose static constant erred by about 25% against measured oxides. That one was 1.6 to 1.8 times too high for five of nine films with much La or Zr, and only 0.4 to 0.6 of the four highest measured constants, those of Nb₂O₅, SrTa₂O₆, LaLuO₃ and a bismuth borate.", "electronic_dielectric_constant": 5.04, "static_dielectric_constant": 26.1, "mean_born_charges_e": {"La": 4.31, "N": -3.25, "O": -2.68, "Zr": 5.13}}, "run_times": ["r²SCAN+rVV10 relaxation, perturbation theory with a field and Allen–Feldman sums in our DFT code (102 atoms): 658 s on 16 vCPUs (AMD EPYC)."]}